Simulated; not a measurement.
{"formula": "Co3S8", "space_group": "R-3", "property": "plasma frequency and Fermi velocity", "method": {"name": "r²SCAN", "program": "The DFT code and BoltzTraP2 26.3.1", "known_error": "In our tests on 28 metals, its plasma frequencies missed the measured ones by 13% in the median and were mostly too high, most of all in the magnets Fe and FeSn, at 1.7 and 2.6 times the measured."}, "notes": ["BoltzTraP2 interpolated the bands from 5226 irreducible k-points. The sums over the Fermi surface are at 300 K, without spin–orbit coupling. The plasma frequency is Drude's, unscreened. All electrons are taken to have one mean free path λ, which isn't calculated. Correlations that make electrons heavier are left out.", "These are the figures of the magnetic order that is given, and can change much with that order.", "The remaining notes are on the crystal's structure and ground state.", "Without a U, r²SCAN can turn an insulating sulfide or selenide with moments into a metal, as r²SCAN did GaV₄S₈ in our tests, though most such metals had no gap in HSE06 either.", "r²SCAN can give a metal moments that are too large, or that the real one lacks, and can choose the wrong order."], "caution": "Some of these results are doubtful; see the notes after them.", "structure": {"cell": {"a": 7.789, "c": 9.412}, "sites": [["Co", "9d", 0.5, 0, 0.5], ["S", "6c", 0, 0, 0.1138], ["S", "18f", 0.021, 0.2656, 0.3683]], "relaxed_in": "r²SCAN", "starting_structure": "a calculated one, made by putting other elements into a structure from the Materials Project or the Crystallography Open Database and relaxing it with the learned potential PET-OMat"}, "values": {"plasma_frequency_eV": 1.37, "rms_fermi_velocity_1e5_m_per_s": 2.5, "resistivity_times_mean_free_path_1e-16_ohm_m2": 70.8, "lowest_plasma_frequency_eV": 1.11, "highest_plasma_frequency_eV": 1.49, "resistivity_times_mean_free_path_along_best_axis_1e-16_ohm_m2": 61.4, "resistivity_times_mean_free_path_along_worst_axis_1e-16_ohm_m2": 102, "spin_polarisation_of_current_percent": 100}, "ground_state": {"method": "r²SCAN", "program": "dft", "energy_above_hull_meV_per_atom": 14, "magnetic_order": "ferromagnetic"}, "notes_on_the_results": {"notes": ["The plasma frequency is 1.49 eV in the ab plane and 1.11 along c, with a root mean square of 1.37.", "The resistivity times λ is 61.4 × 10⁻¹⁶ Ω m² in the ab plane and 102 along c, with a harmonic mean of 70.8.", "The mean plasma frequency is 1.37 eV for the majority spin and 0.00 eV for the minority spin, which add in squares. In these sums the two spins have 0.17 and 0.00 states per eV and atom. With one relaxation time, the current's spin polarisation is 100%, in favour of the majority spin.", "In this method it has few carriers, whose number rests on a slight overlap of the bands, so these figures are only rough."]}, "run_times": {"this_property": ["r²SCAN single point with band energies, 17 runs (11 atoms, 648 k-points, spin-polarised): from 16 s (bands at 78 k-points) to 40 s (bands at 746 k-points) on 16 vCPUs, summing to 8.2 min.", "BoltzTraP2, band interpolation and Boltzmann transport, 4 runs (11 atoms): from 2 s (6 bands, 78 irreducible k-points) to 9 s (7 bands, 1,650 irreducible k-points) on 4 vCPUs (AMD EPYC), summing to 18 s.", "BoltzTraP2, band interpolation and Boltzmann transport (11 atoms, 7 bands, 5,226 irreducible k-points): 1.9 min on 32 vCPUs (AMD EPYC).", "Together these used 3.2 vCPU-hours."]}}